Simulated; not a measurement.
{"formula": "Sr2BiInO6", "space_group": "Pn-3", "property": "refractive index and optical absorption", "method": {"name": "r²SCAN by independent particles, moved to HSE06's gap, without excitons, local fields, phonons or spin–orbit coupling", "program": "dft", "known_error": "In our tests on 54 crystals with direct gaps over 1.2 eV, it missed the refractive index measured below the gap by 3% on average, while Abbe numbers were about a quarter too high, and absorption near the edge was often only half the measured."}, "notes": ["If p, d or f levels of Bi form a band edge, spin–orbit coupling mixes them, which can brighten a weak or forbidden transition, though not one that parity forbids.", "The onsets share the error of HSE06's gap. In our tests on 31 oxides and halides of Zn, Cd, Ga, In, Ge, Sn or Sb, HSE06's gap was nearly always narrower than the measured one, by 0.55 eV on average.", "The remaining notes are on the crystal's structure and ground state.", "The gap of an oxide of Zn, Cd, In or tetravalent Sn in r²SCAN is often half the real one."], "caution": "Some of these results are doubtful; see the notes after them.", "structure": {"origin_choice": 2, "cell": {"a": 8.305}, "sites": [["Sr", "2a", 0.25, 0.25, 0.25], ["Sr", "6d", 0.25, 0.75, 0.75], ["Bi", "4b", 0, 0, 0], ["In", "4c", 0.5, 0.5, 0.5], ["O", "24h", 0.0324, 0.5385, 0.7467]], "relaxed_in": "r²SCAN", "starting_structure": "a calculated one from the Materials Project"}, "values": {"refractive_index_at_long_wavelengths": 2.1, "electronic_permittivity": 4.41, "refractive_index_at_589_nm": 2.23, "abbe_number": null, "onset_of_direct_absorption_at_1_per_μm_eV": 2.63, "onset_above_band_gap_eV": 0.61, "onset_of_direct_absorption_at_10_per_μm_eV": 3.02, "direct_absorption_at_589_nm_per_μm": 0, "efficiency_of_an_ideal_solar_cell_0.5_μm_thick_by_direct_absorption_percent": 7.6}, "ground_state": {"method": "r²SCAN", "program": "dft", "energy_above_hull_meV_per_atom": 30, "magnetic_order": "none"}, "notes_on_the_results": {"notes": ["Every transition is moved up by 0.79 eV, which makes the least direct gap 2.02 eV, as in HSE06. That is also its band gap.", "The transition across r²SCAN's least direct gap, at Γ, is forbidden or nearly so: its Kane energy 2|p|²/m is under 0.01 eV. The first transition at that point whose mean Kane energy is 1 eV or more lies 0.62 eV higher.", "Direct absorption that is under 1 per μm, but can still matter in a thick piece, begins at the least direct gap of 2.02 eV.", "Up to 9 eV, the mean ε₂, smoothed by 0.1 eV, has peaks of 2.9 at 4.4 eV, 5.1 at 7.4 eV and 4.3 at 8.5 eV.", "The index rises by 0.1954 from 656 to 486 nm, for an Abbe number of 6.3, which doesn't count, since the crystal absorbs at or near those wavelengths.", "Sunlight (AM1.5G) offers 14.2 mA/cm² above the band gap of 2.02 eV, of which a film 500 nm thick on a mirror, with no reflection at its front, absorbs 4.9. With only the radiative loss of a perfect absorber with that gap, a film's efficiency would be 7.6%.", "The remaining notes are on the crystal's structure and ground state.", "The crystal lies 30 meV per atom above another structure of this formula, one from Alexandria in space group P2_1/c."]}, "run_times": {"this_property": ["HSE06 single point (40 atoms, 32 k-points): 34 s on 16 vCPUs (AMD EPYC).", "r²SCAN single point with independent-particle optics (40 atoms, 32 k-points, 329 bands, k·p interpolation between the k-points): 5.8 min on 4 vCPUs (Intel Xeon).", "r²SCAN single point with independent-particle optics (40 atoms, 32 k-points, 1 k-point for the optics, 92 empty bands): 81 s on 4 vCPUs (Intel Xeon).", "Together these used 38 vCPU-minutes."]}}